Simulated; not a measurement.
{"formula": "Ba2RhTiO6", "space_group": "Fm-3m", "property": "magnetic ground state among collinear orders", "method": {"name": "r²SCAN", "program": "dft", "known_error": "On oxides and halides that come out as metals without a U in our tests, it told rightly whether a magnet has a net moment or is an antiferromagnet in 25 of 44, and gave moments to 32 of 38 that have no magnetic order. Its competing phases and elements may have used any of our builds. Put on one zero, their energies agreed within 0.13 meV per atom in nine of ten, but about one magnetic run in fifty ended in another state."}, "notes": ["The moments are spins alone, and a site's is that within a sphere whose radius is about 0.4 of its atom's shortest bond. That holds only a third to three quarters of a 4d or 5d ion's spin.", "Without a U, r²SCAN can turn an insulating oxide or halide with moments into a metal.", "r²SCAN can give a metal moments that are too large, or that the real one lacks, and can choose the wrong order."], "caution": "Some of these results are doubtful; see the notes after them.", "structure": {"cell": {"a": 7.989}, "sites": [["Ba", "8c", 0.25, 0.25, 0.25], ["Rh", "4a", 0, 0, 0], ["Ti", "4b", 0.5, 0.5, 0.5], ["O", "24e", 0.2526, 0, 0]], "relaxed_in": "r²SCAN", "starting_structure": "a calculated one from the Alexandria database"}, "values": {"magnetic_order": "ferromagnetic", "kind_of_order_is_decided_in_this_method": true, "net_moment_μB_per_formula_unit": 1.0, "magnetisation_T": 0.091, "site_moments_μB": {"Rh": 0.46, "Ti": -0.04, "O": 0.08}, "spin_polarisation_at_fermi_level_percent": -99, "whole_band_gap_of_the_insulating_spin_eV": 1.48, "list_of_orders": [{"order": "parallel spins", "energy_meV_per_magnetic_atom": 0}, {"order": "spins opposed in 1/4 of the Rh–Rh pairs at 5.65 Å", "energy_meV_per_magnetic_atom": 18.4}, {"order": "spins opposed in half of the Rh–Rh pairs at 5.65 Å (0.3 μB on Rh)", "energy_meV_per_magnetic_atom": 32}, {"order": "no moments", "energy_meV_per_magnetic_atom": 33}]}, "ground_state": {"method": "r²SCAN", "program": "dft", "energy_above_hull_meV_per_atom": 12}, "notes_on_the_results": {"notes": ["By their coarse meshes of k-points, the list's energies can be several meV off.", "The polarisation is averaged over about 0.1 eV, and is negative since it favours the minority spin.", "This is the lowest state found from 15 collinear starts. The list's distances and energies, per Rh, are from rougher runs with fewer k-points, on the structure relaxed from parallel spins. With the two compared states relaxed and with the full k-points, the best other state of short period (spins opposed in half of the pairs at 5.65 Å) lies 30 meV per Rh higher. An order that turns over less often, as with two layers up and two down, or unevenly, as with one spin in four, lies closer to parallel spins, at +17.3 meV per Rh with the full k-points, but isn't counted as the best other state. The list leaves out further states, from +40 up.", "The Rh ions lie on a symmetry axis and, by a rough count from the net moment, may have their d level partly filled. Uniform strains that split it led to no clearly lower state, but no run started from a Jahn–Teller distortion that alternates from ion to ion. So r²SCAN could have missed a gap that needs such a distortion, or an order of the orbitals or charges.", "It is a half-metal, with its gap in the majority spin.", "The ground state leaves out spin–orbit coupling, which is strong on Rh, and can change or remove the moments, and with them the order and any gap."]}}